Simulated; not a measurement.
{"formula": "Sr3Pd2Sn3", "space_group": "C2/m", "property": "Bader charges", "method": {"name": "r²SCAN, with Bader's analysis of the density", "program": "our DFT code", "known_error": "In our tests on over 100 crystals, our DFT code's and VASP's mean charges of an element differed by 0.01 e in the median, and by about 0.3 e at most, in perchlorates, where our DFT code's match a calculation with all the electrons."}, "notes": ["Sites are numbered by element in the order of the structure's list, and are given only where an element's atoms differ by 0.05 e or more.", "A Bader charge is not an oxidation state: in a salt it's usually smaller, and in an alloy it also counts how the atoms share the space.", "Our own script averages the atoms' charges, and gives any maximum of the density on a bond between two like atoms of a non-metal or metalloid to those atoms.", "Electrons between the atoms, as in an electride, count as an atom's unless the density has a maximum there.", "The values leave out spin–orbit coupling."], "structure": {"cell": {"a": 17.484, "b": 4.7, "c": 5.596, "beta": 100.57}, "sites": [["Sr", "2a", 0, 0, 0], ["Sr", "4i", 0.155, 0, 0.573], ["Pd", "4i", 0.2173, 0, 0.0944], ["Sn", "2d", 0, 0.5, 0.5], ["Sn", "4i", 0.3561, 0, 0.9302]], "relaxed_in": "r²SCAN", "starting_structure": "a calculated one from the Alexandria database"}, "values": {"mean_charges_e": {"Sr": 1.36, "Pd": -0.94, "Sn": -0.73}, "charges_of_unlike_sites_e": {"Sn1": -1.23, "Sn2": -0.48}, "mean_basin_volumes_Å3": {"Sr": 20.7, "Pd": 25.7, "Sn": 37.5}}, "ground_state": {"method": "r²SCAN", "program": "our DFT code", "energy_above_hull_meV_per_atom": 65, "magnetic_order": "none"}, "notes_on_the_results": {"notes": ["The remaining notes are on the crystal's structure and ground state.", "Another structure of this formula, one from Alexandria in space group Cmcm, lies 21 meV per atom below the crystal."]}, "run_times": {"this_property": ["Our DFT code, r²SCAN single point with Bader charges (8 atoms, 405 k-points): 14 s on 16 vCPUs (Intel Xeon)."]}}